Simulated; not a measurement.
{"material": "amorphous Si₀.₈Ga₀.₂O₁.₉ on GaN", "family": "amorphous insulators on GaN and silicon carbide", "design": {"channel": "GaN", "host": "Si", "guest": "Ga", "share": 0.2, "nitrogen": 0}, "what": "one periodic stack of amorphous Si₀.₈Ga₀.₂O₁.₉ and GaN(0001), with two interfaces", "formula": "Ga128H18N120O85Si32", "method": "Quenched from the melt with the learned potential PET-MAD, and partly relaxed in r²SCAN with the channel's inner planes held. The barriers use this stack's line-up, HSE06 edges for the channel, and dielectric-dependent PBE0 edges for the vibrating glass. The channel is two mirrored halves, whose backs are capped with hydrogen and face each other across a gap.", "check_against_measurements": {"summary": "Barriers for holes were compared with 18 photoemission values from three groups, mostly of simple oxides on GaN. A change of insulator within one group's values was 0.63 eV off, against 1.03 eV for predicting no change, but among the metal oxides alone it was hardly better than predicting no change. Barriers for electrons failed the same check (1.6 eV off, no better than no change), and oxynitrides, the interface's own dipole and the other properties are unchecked.", "properties": {"barrier for holes": {"bar": "missed, with an error in a change of 0.63 eV, where 0.5 was allowed and predicting no change gives 1.03", "least_change_taken_as_resolved": "0.65 eV"}}, "failed": {"barrier for electrons": "an error in a change of 1.63 eV, against a bar of 0.50 and 1.60 for predicting no change"}}, "known_limit": "Against 12 measured cases on GaN and SiC, ten of this method's conduction edges were within about 0.8 eV, as often high as low. MgO's was about 3 eV too low, and that of an oxide of Al and Ti 1.5 eV too high. So a change in the barrier for electrons between insulators was no better than predicting none.", "caveats": ["By our own rule, a cell is partly crystallised if its cations' strongest Bragg peak is over half a perfect crystal's. Glassy ones have 0.15 to 0.4 of it, and some lie between.", "The hybrid's gaps of these glasses can miss those of real films by about 2 eV either way. Silica's is 9.9 eV against a measured 8.9 (Afanas'ev and Stesmans, 2000), and MgO's barriers on GaN are 2.3 eV for holes and 0.1 for electrons, against a measured 1.2 and 2.8 (Supardan and colleagues, 2019)."], "against_photoemission": "This very pair wasn't compared. In the check's SiO₂ on GaN, the barrier for holes is within 0.1 eV of the median of 2 series of measurements (whose values span 1.2 eV). This design may miss by another amount.", "quench_ps": 13.8, "partly_crystallised": false, "strongest_bragg_peak_of_the_cations": 0.154, "barriers_ev": {"electrons": 2.908, "holes": 2.159}, "r2scan_gap_at_one_k_point_ev": 1.95, "largest_force_left_ev_angstrom": 0.118, "structure_from_learned_potential": {"lattice_angstrom": [[9.567, 5.524, 0.0], [-9.567, 5.524, 0.0], [0.0, 0.0, 47.201]], "sites_fractional": [["Ga", 0.9939, 0.5004, 0.5994], ["Ga", 0.1667, 0.8372, 0.5941], ["Ga", 0.0025, 0.0003, 0.5958], ["Ga", 0.1696, 0.3368, 0.5894], ["Ga", 0.3274, 0.665, 0.5966], ["Ga", 0.3341, 0.1663, 0.5924], ["Ga", 0.4936, 0.4989, 0.5936], ["Ga", 0.6597, 0.8269, 0.5937], ["Ga", 0.4985, 0.9982, 0.5928], ["Ga", 0.6678, 0.3397, 0.5938], ["Ga", 0.833, 0.6746, 0.5931], ["Ga", 0.8269, 0.1626, 0.5978], ["N", 0.1592, 0.6643, 0.5826], ["N", 0.3332, 0.0011, 0.5789], ["N", 0.1689, 0.17, 0.5799], ["N", 0.3305, 0.5046, 0.5794], ["N", 0.493, 0.8292, 0.5802], ["N", 0.5002, 0.3337, 0.58], ["N", 0.6608, 0.6626, 0.5798], ["N", 0.8314, 0.9985, 0.583], ["N", 0.6678, 0.1705, 0.5817], ["N", 0.8348, 0.5058, 0.5813], ["N", 0.0028, 0.8386, 0.5798], ["N", 0.9965, 0.3322, 0.5842], ["Ga", 0.1654, 0.6659, 0.5408], ["Ga", 0.3331, 0.9997, 0.5387], ["Ga", 0.167, 0.166, 0.5387], ["Ga", 0.3343, 0.5021, 0.5386], ["Ga", 0.4982, 0.832, 0.5394], ["Ga", 0.5004, 0.3335, 0.5391], ["Ga", 0.6659, 0.666, 0.5391], ["Ga", 0.8333, 0.9999, 0.5405], ["Ga", 0.6668, 0.1672, 0.5399], ["Ga", 0.8343, 0.5013, 0.5399], ["Ga", 0.001, 0.8344, 0.5392], ["Ga", 0.9979, 0.3336, 0.5403], ["N", 0.0, 0.5, 0.5258], ["N", 0.1667, 0.8333, 0.5258], ["N", 0.0, 0.0, 0.5258], ["N", 0.1667, 0.3333, 0.5258], ["N", 0.3333, 0.6667, 0.5258], ["N", 0.3333, 0.1667, 0.5258], ["N", 0.5, 0.5, 0.5258], ["N", 0.6667, 0.8333, 0.5258], ["N", 0.5, 0.0, 0.5258], ["N", 0.6667, 0.3333, 0.5258], ["N", 0.8333, 0.6667, 0.5258], ["N", 0.8333, 0.1667, 0.5258], ["Ga", 0.0, 0.5, 0.4844], ["Ga", 0.1667, 0.8333, 0.4844], ["Ga", 0.0, 0.0, 0.4844], ["Ga", 0.1667, 0.3333, 0.4844], ["Ga", 0.3333, 0.6667, 0.4844], ["Ga", 0.3333, 0.1667, 0.4844], ["Ga", 0.5, 0.5, 0.4844], ["Ga", 0.6667, 0.8333, 0.4844], ["Ga", 0.5, 0.0, 0.4844], ["Ga", 0.6667, 0.3333, 0.4844], ["Ga", 0.8333, 0.6667, 0.4844], ["Ga", 0.8333, 0.1667, 0.4844], ["N", 0.1667, 0.6667, 0.4708], ["N", 0.3333, 1.0, 0.4708], ["N", 0.1667, 0.1667, 0.4708], ["N", 0.3333, 0.5, 0.4708], ["N", 0.5, 0.8333, 0.4708], ["N", 0.5, 0.3333, 0.4708], ["N", 0.6667, 0.6667, 0.4708], ["N", 0.8333, 1.0, 0.4708], ["N", 0.6667, 0.1667, 0.4708], ["N", 0.8333, 0.5, 0.4708], ["N", 0.0, 0.8333, 0.4708], ["N", 1.0, 0.3333, 0.4708], ["Ga", 0.1667, 0.6667, 0.4294], ["Ga", 0.3333, 1.0, 0.4294], ["Ga", 0.1667, 0.1667, 0.4294], ["Ga", 0.3333, 0.5, 0.4294], ["Ga", 0.5, 0.8333, 0.4294], ["Ga", 0.5, 0.3333, 0.4294], ["Ga", 0.6667, 0.6667, 0.4294], ["Ga", 0.8333, 1.0, 0.4294], ["Ga", 0.6667, 0.1667, 0.4294], ["Ga", 0.8333, 0.5, 0.4294], ["Ga", 0.0, 0.8333, 0.4294], ["Ga", 1.0, 0.3333, 0.4294], ["N", 0.0, 0.5, 0.4158], ["N", 0.1667, 0.8333, 0.4158], ["N", 0.0, 0.0, 0.4158], ["N", 0.1667, 0.3333, 0.4158], ["N", 0.3333, 0.6667, 0.4158], ["N", 0.3333, 0.1667, 0.4158], ["N", 0.5, 0.5, 0.4158], ["N", 0.6667, 0.8333, 0.4158], ["N", 0.5, 0.0, 0.4158], ["N", 0.6667, 0.3333, 0.4158], ["N", 0.8333, 0.6667, 0.4158], ["N", 0.8333, 0.1667, 0.4158], ["Ga", 0.0, 0.5, 0.3743], ["Ga", 0.1667, 0.8333, 0.3743], ["Ga", 0.0, 0.0, 0.3743], ["Ga", 0.1667, 0.3333, 0.3743], ["Ga", 0.3333, 0.6667, 0.3743], ["Ga", 0.3333, 0.1667, 0.3743], ["Ga", 0.5, 0.5, 0.3743], ["Ga", 0.6667, 0.8333, 0.3743], ["Ga", 0.5, 0.0, 0.3743], ["Ga", 0.6667, 0.3333, 0.3743], ["Ga", 0.8333, 0.6667, 0.3743], ["Ga", 0.8333, 0.1667, 0.3743], ["N", 0.1667, 0.6667, 0.3608], ["N", 0.3333, 1.0, 0.3608], ["N", 0.1667, 0.1667, 0.3608], ["N", 0.3333, 0.5, 0.3608], ["N", 0.5, 0.8333, 0.3608], ["N", 0.5, 0.3333, 0.3608], ["N", 0.6667, 0.6667, 0.3608], ["N", 0.8333, 1.0, 0.3608], ["N", 0.6667, 0.1667, 0.3608], ["N", 0.8333, 0.5, 0.3608], ["N", 0.0, 0.8333, 0.3608], ["N", 1.0, 0.3333, 0.3608], ["H", 0.3333, 1.0, 0.3392], ["H", 0.1667, 0.1667, 0.3392], ["H", 0.3333, 0.5, 0.3392], ["H", 0.5, 0.8333, 0.3392], ["H", 0.6667, 0.6667, 0.3392], ["H", 0.6667, 0.1667, 0.3392], ["H", 0.8333, 0.5, 0.3392], ["H", 0.0, 0.8333, 0.3392], ["H", 1.0, 0.3333, 0.3392], ["Ga", 0.0024, 0.4979, 0.9984], ["Ga", 0.158, 0.8387, 0.9995], ["Ga", 0.0072, 0.9926, 0.0008], ["Ga", 0.1829, 0.3387, 0.0011], ["Ga", 0.3337, 0.6751, 0.0009], ["Ga", 0.3349, 0.1619, 0.9992], ["Ga", 0.4817, 0.4885, 0.0003], ["Ga", 0.6658, 0.8296, 0.0001], ["Ga", 0.5044, 0.9979, 0.0025], ["Ga", 0.6641, 0.3209, 0.998], ["Ga", 0.8233, 0.6515, 0.0034], ["Ga", 0.8396, 0.1639, 0.0014], ["N", 0.1624, 0.6714, 0.0124], ["N", 0.333, 0.9955, 0.0129], ["N", 0.169, 0.165, 0.0137], ["N", 0.3329, 0.5113, 0.0161], ["N", 0.5037, 0.8337, 0.0158], ["N", 0.5026, 0.3321, 0.013], ["N", 0.6581, 0.6553, 0.0117], ["N", 0.8389, 0.993, 0.0128], ["N", 0.6704, 0.1633, 0.0154], ["N", 0.8301, 0.4892, 0.0125], ["N", 0.9863, 0.8177, 0.0154], ["N", 0.0098, 0.3344, 0.0123], ["Ga", 0.1662, 0.6675, 0.0543], ["Ga", 0.3334, 0.9995, 0.0548], ["Ga", 0.1673, 0.1669, 0.0551], ["Ga", 0.3335, 0.5019, 0.0562], ["Ga", 0.5002, 0.8332, 0.0559], ["Ga", 0.5012, 0.3333, 0.0544], ["Ga", 0.6647, 0.6652, 0.0548], ["Ga", 0.834, 0.9988, 0.0547], ["Ga", 0.667, 0.1667, 0.0557], ["Ga", 0.8328, 0.4972, 0.0547], ["Ga", 0.9989, 0.8316, 0.0561], ["Ga", 0.0019, 0.3341, 0.0545], ["N", 0.0, 0.5, 0.0686], ["N", 0.1667, 0.8333, 0.0686], ["N", 0.0, 0.0, 0.0686], ["N", 0.1667, 0.3333, 0.0686], ["N", 0.3333, 0.6667, 0.0686], ["N", 0.3333, 0.1667, 0.0686], ["N", 0.5, 0.5, 0.0686], ["N", 0.6667, 0.8333, 0.0686], ["N", 0.5, 0.0, 0.0686], ["N", 0.6667, 0.3333, 0.0686], ["N", 0.8333, 0.6667, 0.0686], ["N", 0.8333, 0.1667, 0.0686], ["Ga", 0.0, 0.5, 0.11], ["Ga", 0.1667, 0.8333, 0.11], ["Ga", 0.0, 0.0, 0.11], ["Ga", 0.1667, 0.3333, 0.11], ["Ga", 0.3333, 0.6667, 0.11], ["Ga", 0.3333, 0.1667, 0.11], ["Ga", 0.5, 0.5, 0.11], ["Ga", 0.6667, 0.8333, 0.11], ["Ga", 0.5, 0.0, 0.11], ["Ga", 0.6667, 0.3333, 0.11], ["Ga", 0.8333, 0.6667, 0.11], ["Ga", 0.8333, 0.1667, 0.11], ["N", 0.1667, 0.6667, 0.1236], ["N", 0.3333, 1.0, 0.1236], ["N", 0.1667, 0.1667, 0.1236], ["N", 0.3333, 0.5, 0.1236], ["N", 0.5, 0.8333, 0.1236], ["N", 0.5, 0.3333, 0.1236], ["N", 0.6667, 0.6667, 0.1236], ["N", 0.8333, 1.0, 0.1236], ["N", 0.6667, 0.1667, 0.1236], ["N", 0.8333, 0.5, 0.1236], ["N", 0.0, 0.8333, 0.1236], ["N", 1.0, 0.3333, 0.1236], ["Ga", 0.1667, 0.6667, 0.1651], ["Ga", 0.3333, 1.0, 0.1651], ["Ga", 0.1667, 0.1667, 0.1651], ["Ga", 0.3333, 0.5, 0.1651], ["Ga", 0.5, 0.8333, 0.1651], ["Ga", 0.5, 0.3333, 0.1651], ["Ga", 0.6667, 0.6667, 0.1651], ["Ga", 0.8333, 1.0, 0.1651], ["Ga", 0.6667, 0.1667, 0.1651], ["Ga", 0.8333, 0.5, 0.1651], ["Ga", 0.0, 0.8333, 0.1651], ["Ga", 1.0, 0.3333, 0.1651], ["N", 0.0, 0.5, 0.1786], ["N", 0.1667, 0.8333, 0.1786], ["N", 0.0, 0.0, 0.1786], ["N", 0.1667, 0.3333, 0.1786], ["N", 0.3333, 0.6667, 0.1786], ["N", 0.3333, 0.1667, 0.1786], ["N", 0.5, 0.5, 0.1786], ["N", 0.6667, 0.8333, 0.1786], ["N", 0.5, 0.0, 0.1786], ["N", 0.6667, 0.3333, 0.1786], ["N", 0.8333, 0.6667, 0.1786], ["N", 0.8333, 0.1667, 0.1786], ["Ga", 0.0, 0.5, 0.2201], ["Ga", 0.1667, 0.8333, 0.2201], ["Ga", 0.0, 0.0, 0.2201], ["Ga", 0.1667, 0.3333, 0.2201], ["Ga", 0.3333, 0.6667, 0.2201], ["Ga", 0.3333, 0.1667, 0.2201], ["Ga", 0.5, 0.5, 0.2201], ["Ga", 0.6667, 0.8333, 0.2201], ["Ga", 0.5, 0.0, 0.2201], ["Ga", 0.6667, 0.3333, 0.2201], ["Ga", 0.8333, 0.6667, 0.2201], ["Ga", 0.8333, 0.1667, 0.2201], ["N", 0.1667, 0.6667, 0.2337], ["N", 0.3333, 1.0, 0.2337], ["N", 0.1667, 0.1667, 0.2337], ["N", 0.3333, 0.5, 0.2337], ["N", 0.5, 0.8333, 0.2337], ["N", 0.5, 0.3333, 0.2337], ["N", 0.6667, 0.6667, 0.2337], ["N", 0.8333, 1.0, 0.2337], ["N", 0.6667, 0.1667, 0.2337], ["N", 0.8333, 0.5, 0.2337], ["N", 0.0, 0.8333, 0.2337], ["N", 1.0, 0.3333, 0.2337], ["H", 0.3333, 1.0, 0.2553], ["H", 0.1667, 0.1667, 0.2553], ["H", 0.3333, 0.5, 0.2553], ["H", 0.5, 0.8333, 0.2553], ["H", 0.6667, 0.6667, 0.2553], ["H", 0.6667, 0.1667, 0.2553], ["H", 0.8333, 0.5, 0.2553], ["H", 0.0, 0.8333, 0.2553], ["H", 1.0, 0.3333, 0.2553], ["Si", 0.6789, 0.5182, 0.9241], ["Ga", 0.4779, 0.9533, 0.6913], ["O", 0.8492, 0.3106, 0.7395], ["O", 0.5387, 0.2998, 0.7347], ["O", 0.947, 0.8111, 0.8752], ["O", 0.5764, 0.0747, 0.7213], ["O", 0.5103, 0.4621, 0.821], ["O", 0.069, 0.2849, 0.7214], ["O", 0.5458, 0.992, 0.9631], ["O", 0.6635, 0.6238, 0.7774], ["Si", 0.9049, 0.298, 0.8397], ["Si", 0.6905, 0.1439, 0.9501], ["O", 0.7771, 0.2129, 0.8165], ["O", 0.0044, 0.5027, 0.9602], ["O", 0.2807, 0.6932, 0.8164], ["O", 0.3201, 0.0176, 0.7506], ["O", 0.968, 0.1955, 0.8455], ["O", 0.6223, 0.7979, 0.9629], ["O", 0.6643, 0.3843, 0.6332], ["Si", 0.5324, 0.5843, 0.7978], ["O", 0.3666, 0.8214, 0.7187], ["Ga", 0.4438, 0.1933, 0.7665], ["O", 0.3733, 0.1821, 0.9617], ["O", 0.0805, 0.7095, 0.84], ["O", 0.8165, 0.5503, 0.7448], ["O", 0.84, 0.5951, 0.6701], ["Si", 0.1913, 0.3057, 0.6996], ["O", 0.9929, 0.8728, 0.6736], ["O", 0.8287, 0.5502, 0.8577], ["Si", 0.903, 0.9486, 0.7481], ["Si", 0.9643, 0.5884, 0.9386], ["O", 0.1152, 0.5672, 0.7324], ["O", 0.9282, 0.4604, 0.6365], ["O", 0.3244, 0.3446, 0.7202], ["O", 0.67, 0.2702, 0.9611], ["O", 0.3752, 0.4785, 0.784], ["Ga", 0.4833, 0.3392, 0.6464], ["O", 0.5488, 0.9929, 0.8723], ["O", 0.2566, 0.5926, 0.632], ["O", 0.3393, 0.2218, 0.7904], ["Si", 0.2453, 0.1421, 0.8975], ["O", 0.8094, 0.7915, 0.736], ["O", 0.5397, 0.4416, 0.9438], ["O", 0.0707, 0.0658, 0.631], ["O", 0.3637, 0.0082, 0.6769], ["Si", 0.0975, 0.1665, 0.8433], ["O", 0.0679, 0.0327, 0.8242], ["O", 0.8523, 0.0578, 0.739], ["Si", 0.487, 0.3942, 0.7147], ["O", 0.5633, 0.1281, 0.7778], ["O", 0.5934, 0.7846, 0.6294], ["O", 0.6843, 0.644, 0.9072], ["Si", 0.8015, 0.4451, 0.6561], ["O", 0.471, 0.9815, 0.631], ["O", 0.7874, 0.1467, 0.6362], ["O", 0.5047, 0.3594, 0.6834], ["O", 0.2866, 0.2749, 0.9187], ["Si", 0.7843, 0.0811, 0.6661], ["Si", 0.8475, 0.7396, 0.6616], ["Ga", 0.8203, 0.823, 0.8992], ["O", 0.0753, 0.7555, 0.943], ["O", 0.2179, 0.4294, 0.6776], ["Ga", 0.4581, 0.9554, 0.7501], ["O", 0.6906, 0.4055, 0.9029], ["O", 0.6859, 0.1132, 0.917], ["O", 0.0652, 0.0019, 0.7382], ["Si", 0.5024, 0.8258, 0.9505], ["O", 0.7389, 0.34, 0.6825], ["O", 0.1483, 0.1605, 0.6827], ["Si", 0.3545, 0.3555, 0.8069], ["O", 0.3866, 0.1643, 0.8837], ["O", 0.1937, 0.8803, 0.6318], ["O", 0.5328, 0.1791, 0.831], ["O", 0.8932, 0.7627, 0.8206], ["O", 0.3254, 0.3886, 0.9712], ["O", 0.749, 0.934, 0.8895], ["Si", 0.8292, 0.4528, 0.8831], ["Si", 0.9033, 0.2088, 0.7242], ["O", 0.1959, 0.6623, 0.6817], ["Si", 0.379, 0.3155, 0.947], ["Ga", 0.6846, 0.2708, 0.7174], ["Si", 0.7256, 0.6282, 0.7459], ["O", 0.3506, 0.722, 0.9634], ["O", 0.4388, 0.6782, 0.6756], ["Si", 0.4404, 0.7919, 0.8046], ["O", 0.8264, 0.1486, 0.9635], ["O", 0.8102, 0.5713, 0.9478], ["Si", 0.9884, 0.9031, 0.8026], ["O", 0.4344, 0.8125, 0.771], ["O", 0.1127, 0.9597, 0.9721], ["Si", 0.3438, 0.9991, 0.6429], ["O", 0.5906, 0.5511, 0.7251], ["O", 0.9573, 0.5396, 0.9059], ["O", 0.0933, 0.8785, 0.7814], ["O", 0.1807, 0.0012, 0.9164], ["Si", 0.108, 0.6103, 0.8179], ["O", 0.5355, 0.9504, 0.817], ["O", 0.7073, 0.737, 0.6748], ["O", 0.8415, 0.7499, 0.6278], ["Si", 0.2738, 0.5874, 0.6655], ["Si", 0.1478, 0.9218, 0.7487], ["Si", 0.6079, 0.1173, 0.8112], ["Si", 0.1963, 0.709, 0.7146], ["Si", 0.9384, 0.7125, 0.8494], ["O", 0.5085, 0.8412, 0.917], ["Si", 0.0667, 0.8996, 0.939], ["O", 0.8265, 0.1801, 0.6937], ["O", 0.8361, 0.3224, 0.8687], ["O", 0.4297, 0.4476, 0.6294], ["Si", 0.5929, 0.7725, 0.6625], ["O", 0.8935, 0.9407, 0.7823], ["O", 0.1364, 0.1417, 0.8749], ["Ga", 0.9613, 0.5209, 0.7534], ["O", 0.8824, 0.016, 0.6686], ["O", 0.9165, 0.8797, 0.9334], ["O", 0.5337, 0.7184, 0.8113], ["O", 0.3701, 0.1567, 0.632], ["Ga", 0.4872, 0.109, 0.8657], ["O", 0.0359, 0.45, 0.831], ["O", 0.6269, 0.9369, 0.6748], ["O", 0.229, 0.3039, 0.8293], ["Si", 0.0333, 0.0302, 0.6636], ["O", 0.1231, 0.7993, 0.7265], ["O", 0.0286, 0.5853, 0.7882], ["Si", 0.6302, 0.9688, 0.8978]]}, "structure_after_r2scan": {"lattice_angstrom": [[9.567, 5.524, 0.0], [-9.567, 5.524, 0.0], [0.0, 0.0, 47.201]], "sites_fractional": [["Ga", 0.9945, 0.5011, 0.5992], ["Ga", 0.1677, 0.8379, 0.5941], ["Ga", 0.0036, 0.0015, 0.5956], ["Ga", 0.1699, 0.3368, 0.5901], ["Ga", 0.3278, 0.6648, 0.5966], ["Ga", 0.335, 0.1671, 0.5923], ["Ga", 0.4953, 0.5002, 0.5938], ["Ga", 0.6608, 0.8283, 0.5937], ["Ga", 0.4992, 0.9989, 0.5928], ["Ga", 0.6688, 0.3404, 0.594], ["Ga", 0.8338, 0.6759, 0.5932], ["Ga", 0.8275, 0.1638, 0.5976], ["N", 0.1601, 0.6649, 0.5826], ["N", 0.3342, 0.0021, 0.5789], ["N", 0.1699, 0.1708, 0.5798], ["N", 0.3314, 0.5044, 0.5797], ["N", 0.4936, 0.8299, 0.5803], ["N", 0.5012, 0.3347, 0.5801], ["N", 0.6619, 0.6641, 0.5798], ["N", 0.8324, 0.9998, 0.5829], ["N", 0.6682, 0.1712, 0.5817], ["N", 0.8352, 0.5067, 0.5814], ["N", 0.0038, 0.8395, 0.5799], ["N", 0.9971, 0.3331, 0.584], ["Ga", 0.1655, 0.6661, 0.5408], ["Ga", 0.3333, 0.9998, 0.5387], ["Ga", 0.1672, 0.1664, 0.5388], ["Ga", 0.3343, 0.502, 0.5388], ["Ga", 0.4982, 0.8321, 0.5395], ["Ga", 0.5005, 0.3337, 0.5392], ["Ga", 0.666, 0.6661, 0.5392], ["Ga", 0.8334, 0.0001, 0.5406], ["Ga", 0.6668, 0.1674, 0.54], ["Ga", 0.8343, 0.5015, 0.54], ["Ga", 0.0012, 0.8345, 0.5393], ["Ga", 0.9982, 0.3337, 0.5404], ["N", 0.0, 0.5, 0.5258], ["N", 0.1667, 0.8333, 0.5258], ["N", 0.0, 0.0, 0.5258], ["N", 0.1667, 0.3333, 0.5258], ["N", 0.3333, 0.6667, 0.5258], ["N", 0.3333, 0.1667, 0.5258], ["N", 0.5, 0.5, 0.5258], ["N", 0.6667, 0.8333, 0.5258], ["N", 0.5, 0.0, 0.5258], ["N", 0.6667, 0.3333, 0.5258], ["N", 0.8333, 0.6667, 0.5258], ["N", 0.8333, 0.1667, 0.5258], ["Ga", 0.0, 0.5, 0.4844], ["Ga", 0.1667, 0.8333, 0.4844], ["Ga", 0.0, 0.0, 0.4844], ["Ga", 0.1667, 0.3333, 0.4844], ["Ga", 0.3333, 0.6667, 0.4844], ["Ga", 0.3333, 0.1667, 0.4844], ["Ga", 0.5, 0.5, 0.4844], ["Ga", 0.6667, 0.8333, 0.4844], ["Ga", 0.5, 0.0, 0.4844], ["Ga", 0.6667, 0.3333, 0.4844], ["Ga", 0.8333, 0.6667, 0.4844], ["Ga", 0.8333, 0.1667, 0.4844], ["N", 0.1667, 0.6667, 0.4708], ["N", 0.3333, 1.0, 0.4708], ["N", 0.1667, 0.1667, 0.4708], ["N", 0.3333, 0.5, 0.4708], ["N", 0.5, 0.8333, 0.4708], ["N", 0.5, 0.3333, 0.4708], ["N", 0.6667, 0.6667, 0.4708], ["N", 0.8333, 1.0, 0.4708], ["N", 0.6667, 0.1667, 0.4708], ["N", 0.8333, 0.5, 0.4708], ["N", 0.0, 0.8333, 0.4708], ["N", 1.0, 0.3333, 0.4708], ["Ga", 0.1667, 0.6667, 0.4294], ["Ga", 0.3333, 1.0, 0.4294], ["Ga", 0.1667, 0.1667, 0.4294], ["Ga", 0.3333, 0.5, 0.4294], ["Ga", 0.5, 0.8333, 0.4294], ["Ga", 0.5, 0.3333, 0.4294], ["Ga", 0.6667, 0.6667, 0.4294], ["Ga", 0.8333, 1.0, 0.4294], ["Ga", 0.6667, 0.1667, 0.4294], ["Ga", 0.8333, 0.5, 0.4294], ["Ga", 0.0, 0.8333, 0.4294], ["Ga", 1.0, 0.3333, 0.4294], ["N", 0.0, 0.5, 0.4158], ["N", 0.1667, 0.8333, 0.4158], ["N", 0.0, 0.0, 0.4158], ["N", 0.1667, 0.3333, 0.4158], ["N", 0.3333, 0.6667, 0.4158], ["N", 0.3333, 0.1667, 0.4158], ["N", 0.5, 0.5, 0.4158], ["N", 0.6667, 0.8333, 0.4158], ["N", 0.5, 0.0, 0.4158], ["N", 0.6667, 0.3333, 0.4158], ["N", 0.8333, 0.6667, 0.4158], ["N", 0.8333, 0.1667, 0.4158], ["Ga", 0.0, 0.5, 0.3743], ["Ga", 0.1667, 0.8333, 0.3743], ["Ga", 0.0, 0.0, 0.3743], ["Ga", 0.1667, 0.3333, 0.3743], ["Ga", 0.3333, 0.6667, 0.3743], ["Ga", 0.3333, 0.1667, 0.3743], ["Ga", 0.5, 0.5, 0.3743], ["Ga", 0.6667, 0.8333, 0.3743], ["Ga", 0.5, 0.0, 0.3743], ["Ga", 0.6667, 0.3333, 0.3743], ["Ga", 0.8333, 0.6667, 0.3743], ["Ga", 0.8333, 0.1667, 0.3743], ["N", 0.1667, 0.6667, 0.3608], ["N", 0.3333, 1.0, 0.3608], ["N", 0.1667, 0.1667, 0.3608], ["N", 0.3333, 0.5, 0.3608], ["N", 0.5, 0.8333, 0.3608], ["N", 0.5, 0.3333, 0.3608], ["N", 0.6667, 0.6667, 0.3608], ["N", 0.8333, 1.0, 0.3608], ["N", 0.6667, 0.1667, 0.3608], ["N", 0.8333, 0.5, 0.3608], ["N", 0.0, 0.8333, 0.3608], ["N", 1.0, 0.3333, 0.3608], ["H", 0.3333, 1.0, 0.3392], ["H", 0.1667, 0.1667, 0.3392], ["H", 0.3333, 0.5, 0.3392], ["H", 0.5, 0.8333, 0.3392], ["H", 0.6667, 0.6667, 0.3392], ["H", 0.6667, 0.1667, 0.3392], ["H", 0.8333, 0.5, 0.3392], ["H", 0.0, 0.8333, 0.3392], ["H", 1.0, 0.3333, 0.3392], ["Ga", 0.0025, 0.4982, 0.998], ["Ga", 0.1596, 0.8388, 0.9994], ["Ga", 0.0081, 0.9918, 0.0002], ["Ga", 0.183, 0.3388, 0.0006], ["Ga", 0.3339, 0.6748, 0.0005], ["Ga", 0.3356, 0.1624, 0.9989], ["Ga", 0.4827, 0.4891, 0.9997], ["Ga", 0.6661, 0.8298, 0.9998], ["Ga", 0.5052, 0.9982, 0.0024], ["Ga", 0.6646, 0.3216, 0.9978], ["Ga", 0.8249, 0.6528, 0.0029], ["Ga", 0.8399, 0.1639, 0.001], ["N", 0.1631, 0.671, 0.0123], ["N", 0.3341, 0.9963, 0.0129], ["N", 0.1693, 0.1647, 0.0133], ["N", 0.3336, 0.5109, 0.0158], ["N", 0.504, 0.8339, 0.0156], ["N", 0.5031, 0.3328, 0.0129], ["N", 0.6592, 0.6561, 0.0117], ["N", 0.8397, 0.9932, 0.0125], ["N", 0.671, 0.1636, 0.0152], ["N", 0.8307, 0.49, 0.0124], ["N", 0.9879, 0.8184, 0.0155], ["N", 0.0098, 0.3347, 0.0121], ["Ga", 0.1662, 0.6675, 0.0541], ["Ga", 0.3336, 0.9997, 0.0547], ["Ga", 0.1673, 0.1668, 0.0548], ["Ga", 0.3335, 0.502, 0.056], ["Ga", 0.5002, 0.8332, 0.0557], ["Ga", 0.5012, 0.3334, 0.0542], ["Ga", 0.6648, 0.6651, 0.0546], ["Ga", 0.8342, 0.9989, 0.0544], ["Ga", 0.6671, 0.1667, 0.0555], ["Ga", 0.8328, 0.4974, 0.0545], ["Ga", 0.9988, 0.8316, 0.0561], ["Ga", 0.002, 0.3341, 0.0542], ["N", 0.0, 0.5, 0.0686], ["N", 0.1667, 0.8333, 0.0686], ["N", 0.0, 0.0, 0.0686], ["N", 0.1667, 0.3333, 0.0686], ["N", 0.3333, 0.6667, 0.0686], ["N", 0.3333, 0.1667, 0.0686], ["N", 0.5, 0.5, 0.0686], ["N", 0.6667, 0.8333, 0.0686], ["N", 0.5, 0.0, 0.0686], ["N", 0.6667, 0.3333, 0.0686], ["N", 0.8333, 0.6667, 0.0686], ["N", 0.8333, 0.1667, 0.0686], ["Ga", 0.0, 0.5, 0.11], ["Ga", 0.1667, 0.8333, 0.11], ["Ga", 0.0, 0.0, 0.11], ["Ga", 0.1667, 0.3333, 0.11], ["Ga", 0.3333, 0.6667, 0.11], ["Ga", 0.3333, 0.1667, 0.11], ["Ga", 0.5, 0.5, 0.11], ["Ga", 0.6667, 0.8333, 0.11], ["Ga", 0.5, 0.0, 0.11], ["Ga", 0.6667, 0.3333, 0.11], ["Ga", 0.8333, 0.6667, 0.11], ["Ga", 0.8333, 0.1667, 0.11], ["N", 0.1667, 0.6667, 0.1236], ["N", 0.3333, 1.0, 0.1236], ["N", 0.1667, 0.1667, 0.1236], ["N", 0.3333, 0.5, 0.1236], ["N", 0.5, 0.8333, 0.1236], ["N", 0.5, 0.3333, 0.1236], ["N", 0.6667, 0.6667, 0.1236], ["N", 0.8333, 1.0, 0.1236], ["N", 0.6667, 0.1667, 0.1236], ["N", 0.8333, 0.5, 0.1236], ["N", 0.0, 0.8333, 0.1236], ["N", 1.0, 0.3333, 0.1236], ["Ga", 0.1667, 0.6667, 0.1651], ["Ga", 0.3333, 1.0, 0.1651], ["Ga", 0.1667, 0.1667, 0.1651], ["Ga", 0.3333, 0.5, 0.1651], ["Ga", 0.5, 0.8333, 0.1651], ["Ga", 0.5, 0.3333, 0.1651], ["Ga", 0.6667, 0.6667, 0.1651], ["Ga", 0.8333, 1.0, 0.1651], ["Ga", 0.6667, 0.1667, 0.1651], ["Ga", 0.8333, 0.5, 0.1651], ["Ga", 0.0, 0.8333, 0.1651], ["Ga", 1.0, 0.3333, 0.1651], ["N", 0.0, 0.5, 0.1786], ["N", 0.1667, 0.8333, 0.1786], ["N", 0.0, 0.0, 0.1786], ["N", 0.1667, 0.3333, 0.1786], ["N", 0.3333, 0.6667, 0.1786], ["N", 0.3333, 0.1667, 0.1786], ["N", 0.5, 0.5, 0.1786], ["N", 0.6667, 0.8333, 0.1786], ["N", 0.5, 0.0, 0.1786], ["N", 0.6667, 0.3333, 0.1786], ["N", 0.8333, 0.6667, 0.1786], ["N", 0.8333, 0.1667, 0.1786], ["Ga", 0.0, 0.5, 0.2201], ["Ga", 0.1667, 0.8333, 0.2201], ["Ga", 0.0, 0.0, 0.2201], ["Ga", 0.1667, 0.3333, 0.2201], ["Ga", 0.3333, 0.6667, 0.2201], ["Ga", 0.3333, 0.1667, 0.2201], ["Ga", 0.5, 0.5, 0.2201], ["Ga", 0.6667, 0.8333, 0.2201], ["Ga", 0.5, 0.0, 0.2201], ["Ga", 0.6667, 0.3333, 0.2201], ["Ga", 0.8333, 0.6667, 0.2201], ["Ga", 0.8333, 0.1667, 0.2201], ["N", 0.1667, 0.6667, 0.2337], ["N", 0.3333, 1.0, 0.2337], ["N", 0.1667, 0.1667, 0.2337], ["N", 0.3333, 0.5, 0.2337], ["N", 0.5, 0.8333, 0.2337], ["N", 0.5, 0.3333, 0.2337], ["N", 0.6667, 0.6667, 0.2337], ["N", 0.8333, 1.0, 0.2337], ["N", 0.6667, 0.1667, 0.2337], ["N", 0.8333, 0.5, 0.2337], ["N", 0.0, 0.8333, 0.2337], ["N", 1.0, 0.3333, 0.2337], ["H", 0.3333, 1.0, 0.2553], ["H", 0.1667, 0.1667, 0.2553], ["H", 0.3333, 0.5, 0.2553], ["H", 0.5, 0.8333, 0.2553], ["H", 0.6667, 0.6667, 0.2553], ["H", 0.6667, 0.1667, 0.2553], ["H", 0.8333, 0.5, 0.2553], ["H", 0.0, 0.8333, 0.2553], ["H", 1.0, 0.3333, 0.2553], ["Si", 0.6783, 0.5183, 0.9237], ["Ga", 0.4802, 0.9584, 0.6916], ["O", 0.8504, 0.3138, 0.7393], ["O", 0.5406, 0.3043, 0.7357], ["O", 0.9459, 0.8089, 0.8755], ["O", 0.5785, 0.0803, 0.7212], ["O", 0.5101, 0.4672, 0.8214], ["O", 0.0705, 0.2884, 0.7217], ["O", 0.545, 0.9931, 0.9629], ["O", 0.658, 0.6206, 0.7765], ["Si", 0.9027, 0.296, 0.8394], ["Si", 0.6893, 0.1451, 0.9499], ["O", 0.7777, 0.2104, 0.8158], ["O", 0.0055, 0.5047, 0.9598], ["O", 0.278, 0.6916, 0.8166], ["O", 0.321, 0.0235, 0.7505], ["O", 0.9668, 0.195, 0.8456], ["O", 0.6232, 0.8007, 0.9626], ["O", 0.6661, 0.382, 0.6335], ["Si", 0.5297, 0.5851, 0.7974], ["O", 0.3684, 0.8268, 0.7187], ["Ga", 0.4445, 0.1964, 0.7673], ["O", 0.3705, 0.1815, 0.9613], ["O", 0.0782, 0.708, 0.8402], ["O", 0.818, 0.5532, 0.7444], ["O", 0.8396, 0.5976, 0.6698], ["Si", 0.1925, 0.3097, 0.6999], ["O", 0.9942, 0.8765, 0.6733], ["O", 0.826, 0.5489, 0.8572], ["Si", 0.9036, 0.9512, 0.7484], ["Si", 0.9643, 0.587, 0.9374], ["O", 0.1167, 0.5716, 0.7323], ["O", 0.9311, 0.4649, 0.6365], ["O", 0.3264, 0.3485, 0.7202], ["O", 0.6686, 0.2712, 0.9609], ["O", 0.3721, 0.4764, 0.7841], ["Ga", 0.4857, 0.3397, 0.6469], ["O", 0.5516, 0.9969, 0.872], ["O", 0.2588, 0.5946, 0.6322], ["O", 0.3414, 0.223, 0.7918], ["Si", 0.2467, 0.1435, 0.8971], ["O", 0.8097, 0.7942, 0.7361], ["O", 0.5408, 0.4416, 0.9439], ["O", 0.0733, 0.0699, 0.6307], ["O", 0.3646, 0.0109, 0.6769], ["Si", 0.0974, 0.1677, 0.8436], ["O", 0.0695, 0.0349, 0.8245], ["O", 0.8527, 0.0602, 0.739], ["Si", 0.4881, 0.3945, 0.7148], ["O", 0.5643, 0.1299, 0.7777], ["O", 0.5966, 0.7902, 0.6295], ["O", 0.683, 0.6446, 0.9072], ["Si", 0.8041, 0.4474, 0.6564], ["O", 0.4728, 0.9854, 0.6309], ["O", 0.7888, 0.1513, 0.636], ["O", 0.5024, 0.3503, 0.6839], ["O", 0.2898, 0.2771, 0.9181], ["Si", 0.7865, 0.0853, 0.6658], ["Si", 0.8484, 0.7429, 0.6615], ["Ga", 0.8199, 0.8233, 0.8992], ["O", 0.0756, 0.7543, 0.9401], ["O", 0.2197, 0.4337, 0.6779], ["Ga", 0.4591, 0.9609, 0.7502], ["O", 0.6869, 0.4046, 0.9023], ["O", 0.6852, 0.1151, 0.9168], ["O", 0.0656, 0.0051, 0.7383], ["Si", 0.5026, 0.8276, 0.9502], ["O", 0.7446, 0.3448, 0.6831], ["O", 0.148, 0.1652, 0.6825], ["Si", 0.3549, 0.3573, 0.8077], ["O", 0.3868, 0.1658, 0.8827], ["O", 0.1959, 0.8817, 0.6317], ["O", 0.5373, 0.184, 0.8307], ["O", 0.8934, 0.7644, 0.8208], ["O", 0.3245, 0.3889, 0.9706], ["O", 0.7498, 0.9357, 0.8895], ["Si", 0.8248, 0.4498, 0.8824], ["Si", 0.9045, 0.2117, 0.7243], ["O", 0.1977, 0.667, 0.6818], ["Si", 0.3794, 0.3165, 0.9467], ["Ga", 0.6855, 0.2766, 0.7181], ["Si", 0.7257, 0.6299, 0.7454], ["O", 0.3512, 0.7225, 0.9632], ["O", 0.4409, 0.6838, 0.6756], ["Si", 0.4363, 0.7923, 0.8043], ["O", 0.8255, 0.1501, 0.9632], ["O", 0.8113, 0.5714, 0.9469], ["Si", 0.9888, 0.9053, 0.8029], ["O", 0.427, 0.8149, 0.771], ["O", 0.1114, 0.9534, 0.9715], ["Si", 0.3447, 0.0015, 0.6431], ["O", 0.5951, 0.5537, 0.7233], ["O", 0.9535, 0.5323, 0.9052], ["O", 0.094, 0.8818, 0.7815], ["O", 0.1836, 0.0028, 0.916], ["Si", 0.1057, 0.6094, 0.818], ["O", 0.5316, 0.9508, 0.8169], ["O", 0.7087, 0.7408, 0.6747], ["O", 0.8426, 0.7527, 0.6277], ["Si", 0.2757, 0.5918, 0.6659], ["Si", 0.1489, 0.9259, 0.7489], ["Si", 0.6083, 0.1175, 0.811], ["Si", 0.1981, 0.7139, 0.7148], ["Si", 0.937, 0.7118, 0.8494], ["O", 0.5089, 0.8435, 0.9168], ["Si", 0.0678, 0.8991, 0.938], ["O", 0.8318, 0.1836, 0.6934], ["O", 0.8279, 0.3179, 0.8678], ["O", 0.4386, 0.4535, 0.6301], ["Si", 0.5951, 0.7779, 0.6627], ["O", 0.8942, 0.943, 0.7825], ["O", 0.1348, 0.141, 0.8752], ["Ga", 0.9623, 0.5233, 0.7534], ["O", 0.8826, 0.0178, 0.6672], ["O", 0.9183, 0.8823, 0.9331], ["O", 0.5322, 0.7211, 0.8101], ["O", 0.3702, 0.1585, 0.6319], ["Ga", 0.4946, 0.1168, 0.8656], ["O", 0.032, 0.4486, 0.8309], ["O", 0.629, 0.9421, 0.6747], ["O", 0.2285, 0.3056, 0.8299], ["Si", 0.0348, 0.034, 0.6634], ["O", 0.1247, 0.804, 0.7265], ["O", 0.0275, 0.5866, 0.7882], ["Si", 0.6311, 0.9709, 0.8976]]}, "definitions": "The barrier for holes is the channel's valence edge less the insulator's, and that for electrons is the insulator's conduction edge less the channel's. By our own rule, the glass's valence edge passes over one filled level for every 20 anions, which in oxides usually puts it 0.2 to 0.7 eV under the highest, and with nitrogen can put it further. Its conduction edge passes over up to as many empty levels that are spread over fewer than ten atoms.", "run_times": ["r²SCAN and HSE06 on the channel's crystal (4 atoms): 11 s on 16 vCPUs (Intel Xeon).", "melt, quench and vibrations of the glass with PET-MAD, 6 runs (116 atoms): 928 to 2,333 s each on 4 vCPUs (AMD EPYC, Intel Xeon).", "r²SCAN relaxation of the glass in the DFT code, 6 runs (116 atoms): 116 to 770 s each on 16 vCPUs (AMD EPYC, Intel Xeon).", "levels of the glass in the DFT code, once with HSE06 and twice with dielectric-dependent PBE0, 6 runs (116 atoms): 387 to 1,150 s each on 16 vCPUs (AMD EPYC, Intel Xeon).", "melt and quench of the insulator on the channel with PET-MAD, 10 runs (293 atoms): 918 to 1,964 s each on 16 vCPUs (AMD EPYC, Intel Xeon).", "r²SCAN relaxation of the stack in the DFT code, 10 runs (383 atoms): 296 to 545 s each on 16 vCPUs (AMD EPYC, Intel Xeon)."]}